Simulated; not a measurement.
{"formula": "DyTi2Ga4", "space_group": "I4/mmm", "property": "altermagnetism and spin splitting", "method": {"name": "r²SCAN", "program": "our DFT code", "known_error": "Its classing of a given order agreed with a second analysis for all 137 antiferromagnets in our tests, so it is as sure as the calculated order and structure."}, "notes": ["The class leaves out the moments of the 4f electrons that are held in the core, and so holds only while those have no order of their own.", "The remaining notes are on the crystal's structure and ground state.", "Dy is calculated as trivalent, with its 4f electrons held in the core, so their moment and levels are left out. Its PAW file is pslibrary's, regenerated with an added f projector that was set by agreement with VASP.", "r²SCAN can give a metal moments that are too large, or that the real one lacks, and can choose the wrong order."], "structure": {"cell": {"a": 6.671, "c": 5.54}, "sites": [["Dy", "2a", 0, 0, 0], ["Ti", "4d", 0, 0.5, 0.25], ["Ga", "8h", 0.3056, 0.3056, 0]], "relaxed_in": "r²SCAN", "starting_structure": "a calculated one from the Materials Project"}, "values": {"is_altermagnet_without_4f_moments": false, "largest_spin_moment_within_a_sphere_without_4f_moments_μB": 0.76}, "ground_state": {"method": "r²SCAN", "program": "our DFT code", "energy_above_hull_meV_per_atom": 20, "magnetic_order_without_4f_moments": "antiferromagnetic"}, "notes_on_the_results": {"notes": ["In the calculated order, spins are parallel out to 2.77 Å, and opposed in all of the Ti–Ti pairs at 4.72 Å and in all at 5.47 Å. The real crystal's pattern can be another.", "It isn't an altermagnet, since a translation takes one spin's atoms to the other's, which makes the two spins' bands the same at every k-point. None of the orders that were searched is one."]}}